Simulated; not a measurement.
{"formula": "ZnGaPS", "space_group": "R3m", "property": "relaxed structure and formation energy", "method": {"name": "r²SCAN", "program": "dft", "known_error": "On compounds other than oxides and halides in our tests, it missed measured formation enthalpies by 0.06 eV per atom and volumes by 1.6% on average. Its competing phases and elements may have used one too. Put on one zero, their energies agreed within 0.13 meV per atom in nine of ten, but about one magnetic run in fifty ended in another state."}, "notes": ["A learned potential took the relaxation's first steps, and DFT finished it. No distortion of lower symmetry was looked for, except any that an order of spins or orbitals brings, so the crystal may be unstable against one.", "The hull is built from a list of measured and predicted phases of these elements, in the same method. Most of those were relaxed by a learned potential and then loosely by DFT, which in a few left the potential's cell as it was.", "Our list of phases has no other structure of this formula, so none was compared.", "The relaxed crystal is itself among the listed phases, one from the Materials Project.", "The gap in r²SCAN is typically 20 to 30% too narrow, by our tests."], "structure": {"cell": {"a": 3.834, "c": 18.836}, "sites": [["Zn", "3a", 0, 0, 0], ["Ga", "3a", 0, 0, 0.4972], ["P", "3a", 0, 0, 0.1242], ["S", "3a", 0, 0, 0.6218]], "relaxed_in": "r²SCAN", "before_relaxation": {"source": "a calculated one from the Materials Project", "space_group": "R3m", "cell": {"a": 3.878, "c": 19.012}, "sites": [["Zn", "3a", 0, 0, 0], ["Ga", "3a", 0, 0, 0.4974], ["P", "3a", 0, 0, 0.1244], ["S", "3a", 0, 0, 0.6222]]}}, "values": {"formation_energy_eV_per_atom": -0.729, "energy_above_hull_meV_per_atom": 25, "cohesive_energy_eV_per_atom": 3.39, "band_gap_eV": 2.28, "gap_is_direct": false, "least_direct_gap_eV": 2.36, "density_g_per_cm3": 4.12, "volume_Å3_per_atom": 19.98, "magnetic_order": "none", "dimensions_of_bonding": 3, "is_polar": true, "nearest_neighbours_Å": {"Ga–P": 2.34, "Zn–P": 2.34, "Ga–S": 2.35}, "neighbours": {"Zn": "1 P at 2.34 Å and 3 S at 2.37 Å [ZnPS₃ tetrahedron]", "Ga": "3 P at 2.34 Å and 1 S at 2.35 Å [GaP₃S tetrahedron]", "P": "3 Ga at 2.34 Å and 1 Zn at 2.34 Å", "S": "1 Ga at 2.35 Å and 3 Zn at 2.37 Å"}, "shortest_distances_of_other_pairs_Å": {"Zn–Ga": 3.8, "Zn–Zn": 3.83, "Ga–Ga": 3.83}, "lowest_mixture_of_other_formulas": [{"formula": "GaP", "space_group": "F-43m", "share_of_atoms": 0.5, "formation_energy_eV_per_atom": -0.526, "structure_is_from": "the Materials Project"}, {"formula": "ZnS", "space_group": "F-43m", "share_of_atoms": 0.5, "formation_energy_eV_per_atom": -0.982, "structure_is_from": "the Materials Project"}], "energy_above_that_mixture_meV_per_atom": 25}, "notes_on_the_results": {"notes": ["Through its 1 P and 3 S, Zn shares corners with 6 Zn (Zn–S–Zn 108°) and 6 Ga. Through its 3 P and 1 S, Ga shares corners with 6 Zn and 6 Ga (Ga–P–Ga 110°).", "The formation energy is relative to hcp Zn, α-Ga, black P (measured enthalpies usually start from red P or else from white P, which lies higher) and orthorhombic S₈.", "No moments survive from a start with parallel spins.", "The band gap is indirect, from Γ to the zone-boundary point k = (0, 0.5, 1). The least direct gap lies at Γ. Here k is in the reciprocal axes of the conventional cell."]}, "run_times": {"relaxation_and_ground_state": ["r²SCAN single point, 2 runs (4 atoms): 5 s (108 k-points, spin-polarised) and 5 s (500 k-points) on 4 vCPUs (AMD EPYC).", "r²SCAN relaxation (4 atoms, 108 k-points, 5 steps): 5 s on 4 vCPUs (AMD EPYC).", "r²SCAN single point with band energies, 2 runs (4 atoms, 108 k-points): 3 s (bands at 8 k-points) and 5 s (bands at 98 k-points) on 4 vCPUs (AMD EPYC).", "Together these used 92 vCPU-seconds."]}}